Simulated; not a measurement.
{"formula": "LaNi5Ge2", "space_group": "Immm", "property": "relaxed structure and formation energy", "method": {"name": "r²SCAN", "program": "dft", "known_error": "On alloys and other crystals with few anions or none in our tests, it missed measured formation enthalpies by 0.05 eV per atom and volumes by 1.5% on average. Its competing phases and elements may have used any of our builds. Put on one zero, their energies agreed within 0.13 meV per atom in nine of ten, but about one magnetic run in fifty ended in another state."}, "notes": ["A learned potential took the relaxation's first steps, and DFT finished it. No distortion of lower symmetry was looked for, except any that an order of spins or orbitals brings, so the crystal may be unstable against one.", "The hull is built from a list of measured and predicted phases of these elements, in the same method. Most of those were relaxed by a learned potential and then loosely by DFT, which in a few left the potential's cell as it was.", "In our tests the cohesive energies of 22 transition metals missed by 0.4 eV per atom on average, and a compound carries its elements' errors in proportion.", "The states at the Fermi level are averaged over about 0.1 eV.", "A label such as Ni1 counts that element's sites, in the structure's order.", "The formation energy is relative to double hcp La, ferromagnetic fcc Ni and diamond Ge.", "Our list of phases has no other structure of this formula, so none was compared."], "structure": {"cell": {"a": 3.76, "b": 6.608, "c": 9.361}, "sites": [["La", "2a", 0, 0, 0], ["Ni", "2d", 0.5, 0, 0.5], ["Ni", "8l", 0, 0.184, 0.3574], ["Ge", "4j", 0.5, 0, 0.2569]], "relaxed_in": "r²SCAN", "before_relaxation": {"source": "a calculated one from the Alexandria database", "space_group": "Immm", "cell": {"a": 3.786, "b": 6.673, "c": 9.436}, "sites": [["La", "2a", 0, 0, 0], ["Ni", "2d", 0.5, 0, 0.5], ["Ni", "8l", 0, 0.1847, 0.3583], ["Ge", "4j", 0.5, 0, 0.2559]]}}, "values": {"formation_energy_eV_per_atom": -0.379, "energy_above_hull_meV_per_atom": 70, "cohesive_energy_eV_per_atom": 4.75, "band_gap_eV": 0.0, "states_at_fermi_level_per_eV_per_atom": 0.62, "unenhanced_sommerfeld_coefficient_mJ_per_K2_per_mol_of_atoms": 1.47, "density_g_per_cm3": 8.25, "volume_Å3_per_atom": 14.54, "magnetic_order": "none", "dimensions_of_bonding": 3, "is_polar": false, "nearest_neighbours_Å": {"Ni–Ge": 2.28, "La–Ge": 3.05}, "neighbours": {"La": "4 Ge at 3.05 Å, 14 Ni (8 at 3.11, 2 at 3.30 and 4 at 3.56 Å) and 2 La at 3.76 Å", "Ni1": "2 Ge at 2.28 Å (180° apart), 8 Ni at 2.61 Å and 2 La at 3.30 Å", "Ni2": "3 Ge (1 at 2.35 and 2 at 2.43 Å), 6 Ni at 2.43 to 2.89 Å and 2 La at 3.11 Å", "Ge": "7 Ni (1 at 2.28, 2 at 2.35 and 4 at 2.43 Å) and 2 La at 3.05 Å"}, "shortest_distances_of_other_pairs_Å": {"Ge–Ge": 3.76}, "lowest_mixture_of_other_formulas": [{"formula": "LaNi5Ge3", "space_group": "Cmcm", "share_of_atoms": 0.562, "formation_energy_eV_per_atom": -0.518, "structure_is_from": "Alexandria"}, {"formula": "LaNi4Ge", "space_group": "Cmmm", "share_of_atoms": 0.375, "formation_energy_eV_per_atom": -0.419, "structure_is_by_analogy": true}, {"formula": "Ni", "share_of_atoms": 0.062}], "energy_above_that_mixture_meV_per_atom": 70}, "notes_on_the_results": {"notes": ["The relaxed crystal is itself among the listed phases, one from Alexandria.", "No lower state came from starting with parallel or opposed spins."]}, "run_times": {"relaxation_and_ground_state": ["The learned potential PET-OMat, first guess at the structure, which DFT may not use (8 atoms): 8 s on 4 vCPUs (AMD EPYC).", "r²SCAN single point, 11 runs: from 4 s (8 atoms, 288 k-points, light settings) to 40 s (8 atoms, 288 k-points, spin-polarised, light settings) on 4 vCPUs, summing to 3.8 min.", "r²SCAN relaxation (8 atoms, 320 k-points, 5 steps): 17 s on 4 vCPUs (Intel Xeon 6975P-C).", "r²SCAN single point with band energies (8 atoms, 432 k-points, bands at 300 k-points): 24 s on 4 vCPUs (Intel Xeon 6975P-C).", "Together these used 18 vCPU-minutes."]}}